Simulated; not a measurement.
{"formula": "La2CuSnO6", "space_group": "P2_1/m", "property": "refractive index and optical absorption", "method": {"name": "r²SCAN by independent particles, moved to HSE06's gap, without excitons, local fields, phonons or spin–orbit coupling", "program": "dft", "known_error": "We have no test on magnets, and in our tests on 54 other crystals with direct gaps over 1.2 eV, it missed the refractive index measured below the gap by 3% on average."}, "notes": ["The onsets share the error of HSE06's gap. In our tests on nine magnetic oxides of copper, HSE06's gap was always wider than the measured one, by 1.4 eV on average.", "The remaining notes are on the crystal's structure and ground state.", "r²SCAN can choose the wrong magnetic order, or give one to a crystal that really has none."], "caution": "Some of these results are doubtful; see the notes after them.", "values": {"refractive_index_at_long_wavelengths": 2.09, "electronic_permittivity": 4.36, "refractive_index_at_589_nm": 2.16, "refractive_index_at_589_nm_by_polarisation": {"along c": 2.01, "along a": 2.23, "along b": 2.23}, "birefringence_at_long_wavelengths": 0.156, "birefringence_at_589_nm": 0.217, "abbe_number": 18, "onset_of_direct_absorption_at_1_per_μm_eV": 3.39, "onset_above_band_gap_eV": 0.09, "onset_of_direct_absorption_at_10_per_μm_eV": 3.59, "direct_absorption_at_589_nm_per_μm": 0, "efficiency_of_an_ideal_solar_cell_0.5_μm_thick_by_direct_absorption_percent": 1.7}, "structure": {"cell": {"a": 7.792, "b": 7.794, "c": 8.599, "beta": 91.35}, "sites": [["La", "2e", 0.21, 0.25, 0.2434], ["La", "2e", 0.229, 0.25, 0.8041], ["La", "2e", 0.7184, 0.25, 0.7885], ["La", "2e", 0.7205, 0.25, 0.2268], ["Cu", "2a", 0, 0, 0], ["Cu", "2b", 0.5, 0, 0], ["Sn", "2c", 0, 0, 0.5], ["Sn", "2d", 0.5, 0, 0.5], ["O", "2e", 0.0753, 0.25, 0.5423], ["O", "2e", 0.4766, 0.25, 0.4164], ["O", "2e", 0.5288, 0.25, 0.0101], ["O", "2e", 0.9663, 0.25, 0.9731], ["O", "4f", 0.0509, 0.5524, 0.7285], ["O", "4f", 0.2485, 0.543, 0.4255], ["O", "4f", 0.2503, 0.0329, 0.0377], ["O", "4f", 0.4415, 0.0517, 0.725]], "relaxed_in": "r²SCAN", "starting_structure": "a calculated one from the Materials Project"}, "ground_state": {"method": "r²SCAN", "program": "dft", "energy_above_hull_meV_per_atom": 19, "magnetic_order": "antiferromagnetic"}, "notes_on_the_results": {"notes": ["Every transition is moved up by 2.39 eV, which makes the least direct gap 3.36 eV, as in HSE06. The band gap in HSE06 is 3.30 eV, and without phonons nothing is absorbed between the two.", "The transition across r²SCAN's least direct gap, at Γ, is forbidden or nearly so: its Kane energy 2|p|²/m is under 0.01 eV. No transition at that point up to 3.0 eV higher has a mean Kane energy of 1 eV.", "Some polarisation reaches 1 per μm at 3.38 eV, and at 4.67 eV all of them do, a spread of 1.30 eV. The first polarisation lies along b and the last along c, 90° apart.", "Up to 10 eV, the mean ε₂, smoothed, has peaks of 2.9 at 3.8 eV and 2.8 at 4.3 eV.", "The shift exceeds the gap that it corrects, so the strength of the absorption near the edge is uncertain. Where that absorption is strong, the index is uncertain too, even at long wavelengths. In a magnet one shift for all transitions is crude, and those within an ion's own shell, which colour many such crystals, are missing. r²SCAN misplaces the f levels of La, so the transitions from or to them are unreliable.", "The remaining notes are on the crystal's structure and ground state.", "Without a U, the gap in r²SCAN of a compound with moments on an open d shell can be several times too narrow."]}, "run_times": {"this_property": ["HSE06 single point with band energies (40 atoms, 3×3×3 k-mesh, bands at 8 k-points, spin-polarised): 2.7 min on 32 vCPUs (AMD EPYC).", "r²SCAN single point with independent-particle optics, 2 runs (40 atoms, 90 k-points, spin-polarised): 3.6 min (1 k-point for the optics, 147 empty bands) and 2.7 h (210 empty bands) on 16 vCPUs (AMD EPYC).", "Together these used 46 vCPU-hours."]}}